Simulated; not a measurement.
{"formula": "RbZn4P3", "space_group": "P4/mmm", "property": "band gap under pressure", "method": {"name": "r²SCAN, from cells of slightly less and more volume with the shape and atoms relaxed, at 0 K", "program": "dft", "known_error": "In our tests of r²SCAN on nine mostly stiff crystals without moments, the gap's dE/d ln V was on average 1.0 eV from the measured one and its dE/dP 7 meV per GPa, though a soft crystal's error per GPa can be many times that."}, "caution": "Some of these results are doubtful; see the notes after them.", "structure": {"cell": {"a": 4.033, "c": 10.14}, "sites": [["Rb", "1a", 0, 0, 0], ["Zn", "4i", 0, 0.5, 0.3444], ["P", "1b", 0, 0, 0.5], ["P", "2h", 0.5, 0.5, 0.2175]], "relaxed_in": "r²SCAN", "starting_structure": "a measured one from the Crystallography Open Database"}, "values": {"gap_slope_with_pressure_meV_per_GPa": 15.4, "gap_slope_with_log_volume_eV": -0.64, "least_direct_gap_slope_with_log_volume_eV": -0.64, "hydrostatic_bulk_modulus_GPa": 41.4}, "ground_state": {"method": "r²SCAN", "program": "dft", "energy_above_hull_meV_per_atom": 0, "band_gap_eV": 0.48, "magnetic_order": "none"}, "notes_on_the_results": {"notes": ["With 2% less and more volume (steps of 0.02 in ln V), and the shape and atoms relaxed, the pressure changes by +0.87 and −0.79 GPa, which is a bulk modulus of 41.4 GPa. Each 1% of volume changes a by 0.24% and c by 0.52%.", "The r²SCAN gap changes by +12 meV when squeezed and by −13 meV when stretched, so dE/d ln V is −0.64 eV and dE/dP is 15.4 meV per GPa.", "The gap stays direct, so the least direct gap has nearly the same slope.", "A slope of under 1 eV in the volume is within the method's error, so even its sign is unsure.", "The remaining notes are on the crystal's structure and ground state.", "Learned potentials relaxed some other structures of this formula and put them higher, and DFT didn't calculate them, so one may still be lower.", "In r²SCAN, a gap as narrow as this crystal's is often half the real one, or less."]}, "run_times": {"this_property": ["r²SCAN relaxation in a fixed cell, 5 runs (8 atoms, 256 k-points): from 12 s (1 step) to 31 s (4 steps) on 4 vCPUs (AMD EPYC), summing to 97 s.", "r²SCAN single point with band energies, 3 runs (8 atoms, 128 k-points, bands at 30 k-points): 8 to 9 s each on 4 vCPUs (AMD EPYC), summing to 26 s.", "Together these used 8.2 vCPU-minutes."]}}